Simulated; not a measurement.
{"formula": "Sr2Ta2O7", "space_group": "Cmc2_1", "property": "Pockels effect", "method": {"name": "r²SCAN perturbation theory for χ⁽²⁾, the Raman tensors, the Born charges and the vibrations at Γ, in a clamped cell at 0 K and at low optical frequency", "program": "The DFT code, with our own scripts for combining those by Veithen, Gonze and Ghosez's formula", "known_error": "The error of these figures isn't known, since our tests against measurement counted no such run."}, "notes": ["The values leave out spin–orbit coupling.", "The remaining notes are on the crystal's structure and ground state.", "In a wide-gap oxide of Ti, V, Nb, Ta, Mo or W, the gap in r²SCAN is typically 0 to 15% below the measured edge of absorption, by our tests."], "values": {"largest_r_pm_per_V": null, "largest_n3r_pm_per_V": null, "largest_n3r_over_the_permittivity_along_the_field_pm_per_V": null}, "structure": {"cell": {"a": 3.959, "b": 27.291, "c": 5.7}, "sites": [["Sr", "4a", 0, 0.0533, 0], ["Sr", "4a", 0, 0.2133, 0.4835], ["Ta", "4a", 0, 0.3402, 0.4918], ["Ta", "4a", 0, 0.4449, 0.9975], ["O", "4a", 0, 0.0471, 0.501], ["O", "4a", 0, 0.1494, 0.9979], ["O", "4a", 0, 0.292, 0.7231], ["O", "4a", 0, 0.2954, 0.2468], ["O", "4a", 0, 0.3985, 0.7515], ["O", "4a", 0, 0.403, 0.267], ["O", "4a", 0, 0.4978, 0.7411]], "relaxed_in": "r²SCAN", "starting_structure": "a calculated one from the Materials Project"}, "ground_state": {"method": "r²SCAN", "program": "dft", "energy_above_hull_meV_per_atom": 0, "magnetic_order": "none"}, "notes_on_the_results": {"notes": ["This run failed a check, so its figures are only in these notes, as calculated, and aren't given as values. A polar vibration, at 23 cm⁻¹, is too near zero to tell whether the crystal would distort, since for such a vibration a real frequency under 25 cm⁻¹ can't be told from an imaginary one. That vibration's kinetic energy is 48% O, 41% Sr and 11% Ta. The polar vibrations' springs are so weak, above all that of the one at 23 cm⁻¹, that an error of 0.06 eV/Å² in the force constants could change the result by more than a quarter.", "The electrons' response keeps r²SCAN's own gap, which is about 3.5 eV on its k-mesh, though a mesh can miss the band edges. The cell is clamped, as above its acoustic resonances, so the part that a piezoelectric strain adds is left out.", "r in pm/V, with its electrons' and its ions' parts in brackets, and x, y and z along a, b and c: r₃₃ = −18.4 (−0.22, −18.1), r₂₃ = −8.72 (−0.06, −8.66), r₁₃ = −3.24 (−0.10, −3.14), r₅₁ = −1.55 (−0.10, −1.45), r₄₂ = −0.39 (−0.06, −0.34), and symmetry gives the rest.", "The largest coefficient for any polarisation of the light and direction of the field is 18.4 pm/V, for light polarised along c and a field along c. The clamped permittivity along that field is 152.", "Of that coefficient, taken as positive, the electrons give +0.22 pm/V and the ions +18.1. The ions' largest parts come from the vibrations at 23 cm⁻¹ (+12.4 pm/V, with its kinetic energy 48% on O, 41% on Sr and 11% on Ta) and 90 cm⁻¹ (+3.05 pm/V, with 71% on O and 20% on Sr). An error of 0.06 eV/Å² in the force constants could change the largest r by up to about 14.5 pm/V.", "The electrons' refractive index n at low frequency is 2.060 for light polarised along a, 1.978 along b and 2.053 along c. A field E changes the refractive index n by −n³rE/2.", "The product n³r reaches 159 pm/V, for about the same light and field as r.", "The ratio of n³r to the clamped permittivity along the field reaches 1.59 pm/V, for light polarised at θ = 5° from z and φ = 90° from x, and a field at θ = 68° from z and φ = 90° from x. There n is 2.052, the clamped permittivity is 37.2, and r is 6.86 pm/V, of which the electrons give +0.09 pm/V and the ions +6.77. The ions' largest parts come from the vibrations at 23 cm⁻¹ (+4.58 pm/V, with its kinetic energy 48% on O, 41% on Sr and 11% on Ta) and 90 cm⁻¹ (+1.13 pm/V, with 71% on O and 20% on Sr). An error of 0.06 eV/Å² in the force constants could change the r in the largest n³r over the permittivity by up to about 5.37 pm/V."]}, "run_times": {"this_property": ["r²SCAN DFPT Raman tensors and χ⁽²⁾ with their ground state (22 atoms, 15 k-points, 120-point k-mesh for the field's response in a reduced basis): 25 min on 16 vCPUs (Intel Xeon).", "r²SCAN DFPT Γ-point phonons, permittivity and Born charges with their ground state (22 atoms, 40 k-points, 384-point k-mesh for the field's response in a reduced basis): 11 min on 16 vCPUs (AMD EPYC).", "Together these used 9.7 vCPU-hours."]}}